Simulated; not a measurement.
{"formula": "CdSe2", "space_group": "Pa-3", "property": "lattice thermal conductivity", "of": {"temperature_K": 300}, "method": {"name": "the phonons' Boltzmann equation with three-phonon, four-phonon and isotope scattering, and wave-like tunnelling between branches, on forces from r²SCAN+rVV10", "program": "The DFT code, phono3py 4.13 and FourPhonon 1.3, with our own scripts for the force constants", "known_error": "In our test of r²SCAN near 300 K on 7 crystals with such strongly damped phonons, it was typically a factor of 1.4 from the measured value, and mostly too low."}, "notes": ["The conductivity is a mean over directions, for the perfect lattice as it is at 0 K, whether or not that survives to this temperature.", "The force constants were fitted to the forces in 62 randomly displaced supercells, with Born charges found by perturbation theory with r²SCAN.", "The strongest bonds set the cubic forces' share, which says little of a loosely held atom.", "The carriers' medians are weighted by the heat that each mode carries, and that of the free path needn't be the product of the other two. These medians follow whichever modes still carry the heat, so more scattering can raise them.", "Branches are counted from the lowest at each wavevector.", "The phonons' mesh has 729 wavevectors, and a listed mode's share of the heat is that of all its equivalent wavevectors together. The modes nearest Γ also stand for the longer waves that the mesh misses, so their shares, and those of the lowest frequencies, depend on the mesh.", "Tunnelling between branches is in the conductivity, and is left out of the shares of the heat and of the medians.", "Wavevectors q are in the reciprocal axes of the conventional cell."], "caution": "Some of these results are doubtful; see the notes after them.", "values": {"conductivity_W_per_m_K": 1.7, "isotopically_pure_conductivity_W_per_m_K": 1.7, "conductivity_in_100_nm_grains_W_per_m_K": 1.2, "frequency_below_which_heat_is_carried_in_100_nm_grains_cm-1": {"50%": 46, "90%": 105}, "percent_of_heat_by_the_lowest_three_branches_in_100_nm_grains": 47, "lattice_thermal_diffusivity_mm2_per_s": 1.0, "isochoric_heat_capacity_MJ_per_m3_K": 1.64, "heat_carriers": {"median_free_path_nm": 26, "median_speed_km_per_s": 1.8, "median_lifetime_ps": 14, "percent_of_heat_capacity_that_carries_half_the_heat": 0.73}, "frequency_below_which_heat_is_carried_cm-1": {"50%": 30, "90%": 90}, "percent_of_heat_by_frequency_cm-1": {"0 to 20": 24, "20 to 40": 37, "40 to 60": 14, "60 to 80": 12, "80 to 100": 5, "100 to 120": 4, "over 120": 4}, "percent_of_heat_by_branch": {"1": 21, "2": 24, "3": 17, "4": 1, "5": 4, "6": 4, "7 to 36": 29}, "modes_that_carry_the_most_heat": [{"branch": 3, "at": "q = (1/9, 1/9, 0)", "equivalent_wavevectors": 12, "frequency_cm-1": 30, "speed_km_per_s": 3.6, "lifetime_ps": 28, "percent_of_heat": 9.0}, {"branch": 1, "at": "q = (1/9, 0, 0)", "equivalent_wavevectors": 6, "frequency_cm-1": 11, "speed_km_per_s": 1.9, "lifetime_ps": 160, "percent_of_heat": 8.5}, {"branch": 2, "at": "q = (1/9, 0, 0)", "equivalent_wavevectors": 6, "frequency_cm-1": 11, "speed_km_per_s": 1.9, "lifetime_ps": 130, "percent_of_heat": 6.7}, {"branch": 2, "at": "q = (1/9, 1/9, 0)", "equivalent_wavevectors": 12, "frequency_cm-1": 15, "speed_km_per_s": 1.8, "lifetime_ps": 71, "percent_of_heat": 5.8}, {"branch": 3, "at": "q = (1/9, 0, 0)", "equivalent_wavevectors": 6, "frequency_cm-1": 21, "speed_km_per_s": 3.8, "lifetime_ps": 23, "percent_of_heat": 4.6}, {"branch": 3, "at": "q = (1/9, 1/9, 1/9)", "equivalent_wavevectors": 8, "frequency_cm-1": 37, "speed_km_per_s": 3.6, "lifetime_ps": 18, "percent_of_heat": 3.3}, {"branch": 6, "at": "q = (2/9, 1/9, 1/9)", "equivalent_wavevectors": 24, "frequency_cm-1": 51, "speed_km_per_s": 3.0, "lifetime_ps": 8.7, "percent_of_heat": 3.0}, {"branch": 2, "at": "q = (2/9, 1/9, 0)", "equivalent_wavevectors": 12, "frequency_cm-1": 23, "speed_km_per_s": 1.6, "lifetime_ps": 36, "percent_of_heat": 1.7}], "heat_capacity_weighted_anharmonic_linewidth_percent_of_frequency": 4.5, "cubic_forces_at_classical_thermal_displacements_percent_of_harmonic": 22, "four_phonon_percent_of_heat_carrying_phonons_scattering": 11, "tunnelling_percent_of_conductivity": 13}, "structure": {"cell": {"a": 6.639}, "sites": [["Cd", "4a", 0, 0, 0], ["Se", "8c", 0.397, 0.397, 0.397]], "relaxed_in": "r²SCAN+rVV10", "starting_structure": "a calculated one from the Materials Project"}, "ground_state": {"method": "r²SCAN+rVV10", "program": "dft", "energy_above_hull_meV_per_atom": 18, "magnetic_order": "none"}, "notes_on_the_results": {"notes": ["The conductivity would be 11% higher without four-phonon scattering, and 2% higher in the relaxation-time approximation.", "Our own correction for the longest sound waves, which phono3py's mesh samples poorly, gives 13% of the conductivity.", "The grains' walls are taken to scatter every phonon. The conductivity in grains includes 0.22 W/(m K) of tunnelling, which was calculated again with the walls' scattering added to the modes' widths.", "Tunnelling isn't calculated again for the mean values without four-phonon scattering and with one isotope of each element, but is held at 0.22 W/(m K).", "By the fitted force constants, the lowest optical mode at Γ is 41 cm⁻¹, with 76% of its kinetic energy on Cd and 24% on Se; and the lowest mode of the waves that double the cell, at X, is 37 cm⁻¹, moving the atoms mostly across the wavevector, with 63% of its kinetic energy on Cd and 37% on Se. Under 40 cm⁻¹ the fit can be off by tens of cm⁻¹, and can hide a weak instability. A mode can be low because its atoms are heavy, so these shares needn't show which atom is held most loosely.", "At 300 K its phonons are strongly damped. Heat then also shifts their frequencies, which is left out, and can change the value by a third or more.", "A separate calculation of its harmonic spectrum, by frozen waves, found no imaginary mode at its own wavevectors.", "The remaining notes are on the crystal's structure and ground state.", "At its size, the gap in r²SCAN+rVV10 is typically 20 to 40% too narrow, by our tests, and can be under half the real one."]}, "run_times": {"this_property": ["Drawing of randomly displaced supercells: 1 s on 4 vCPUs (Intel Xeon).", "r²SCAN+rVV10 single point, 45 runs: from 21 s (36 atoms, 2×2×2 k-mesh) to 3.4 min (60 atoms, 12 k-points) on 4 vCPUs, summing to 44 min.", "r²SCAN+rVV10 single point, 4 runs (60 atoms): from 3 s (2×2×2 k-mesh) to 4 s (9 k-points) on one H100 GPU, summing to 13 s.", "r²SCAN+rVV10 single point, 17 runs: from 9 s (48 atoms, 4 k-points) to 80 s (60 atoms, 2×2×2 k-mesh) on 16 vCPUs, summing to 6.0 min.", "r²SCAN DFPT permittivity and Born charges with their ground state (12 atoms, 5×5×5 k-mesh, further k-points of its own for the field's response): 85 s on 4 vCPUs (Intel Xeon 6975P-C).", "phono3py and FourPhonon, phonon Boltzmann transport with three-phonon scattering and randomly sampled four-phonon processes, after a fit of force constants to given forces (12 atoms, 729 three-phonon q-points): 85 s on 16 vCPUs (AMD EPYC).", "Together these used 5.0 vCPU-hours and 13 s of an H100."]}}